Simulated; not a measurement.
{"subject": "Segregation of C as an interstitial to the metastable form of the coincidence interface of Si-terminated NiSi2(111) with N-terminated TiN(111)", "series": ["Guests as interstitials at the metastable form of the coincidence interface of Si-terminated NiSi2(111) with N-terminated TiN(111), in which the guest changes", "C as an interstitial at the interfaces of NiSi2 (fluorite), in which the other material or the faces that meet changes"], "method": "Plane-wave PAW r²SCAN, at a cutoff of 510 eV, with no spin–orbit coupling, zero-point energy or entropy. The periodic cell has 192 sites and one guest for every 0.88 nm² of the interface, 10.1 Å from its images. Its size is fixed, and its second interface, whose atoms are held, is 16.1 Å away across the NiSi2. The learned potential PET-MAD proposed forms at the interface from 66 starts. r²SCAN relaxed 6 of those forms, mostly the likeliest to be lowest. The perfect crystal, in a cell of 96 sites, was searched likewise. The potential also started the guest on the host's sites, with that atom pushed into a hole or onto the face, and in further holes. Forms that DFT found lower from those are included. Throughout, the perfect crystal included, the guest is an added atom. It may prefer another sort of site, which isn't compared here. A guest beside a vacancy wasn't tried, and a large one may lie lower there. Nor was it tried on the sites of the TiN or inside that, where it may lie lower. Relaxations ran to 0.015 eV/Å, looser than the program's default, on 4 k-points with a Gaussian smearing of 0.25 eV. Each energy is a single point on 27 k-points, at a smearing of 0.15 eV, with a search for lower electronic states, extrapolated to no smearing. In those the program solves a few k-points and interpolates to the rest, which isn't its default, and the search's trials take a coarser mesh. The other cells' meshes are about as dense. The other methods are such single points on r²SCAN's lowest structures, scaled to their own volume of NiSi2: PBEsol (480 eV, lengths × 1.0007) and RPBE (480 eV, lengths × 1.0174). Neighbours are an element's atoms up to 1.25 times as far as its nearest. A segregation energy is a form's energy less that of the guest's lowest form in the perfect crystal, so a negative one means that the interface binds it. Whether the guest would dissolve or precipitate isn't tested.", "known_errors": "In our tests on 6 cases at interfaces, twice the area moved the lowest segregation energy by 0.04 eV on average (8% of the mean size, and at most 0.11 eV), and the change in the work of separation by 0.07 eV on average (8% of the mean size, and at most 0.18 eV). Harder searches on other potentials found a form over 0.05 eV lower, in the bulk or at the interface, in none of 20 random cases, and on the faces in 4 of 20. None of those tests had a compound wire or SiO2. An added guest in a conducting compound has many forms. ", "lab_check": "Too few measurements could be compared to pass or fail our segregation energies at interfaces. Against the only one, a loosely measured enthalpy at Al's interface with Al₂O₃, r²SCAN bound the guest too weakly, by 57% of the measured size.", "clean_interface": {"method": "r²SCAN", "surface_cells_of_wire_and_partner": [7, 12], "angle_between_their_shortest_lattice_vectors_deg": 10.9, "wire_strain_percent": 0, "partner_principal_strains_percent": [-2.8, -2.8], "wire_thickness_A": 16.1, "partner_thickness_A": 8.8, "wire_atoms_in_a_full_layer": 21, "wire_atoms_added_at_the_interface": 3, "wires_outer_layers": [{"atoms": 4, "spacing_from_the_partners_first_layer_A": 0.84}, {"atoms": 20, "spacing_from_the_partners_first_layer_A": 2.89}], "pairs_across_the_interface": {"Ni-N": {"shortest_A": 2.85}, "Ni-Ti": {"shortest_A": 3.93}, "Si-N": {"shortest_A": 1.74, "within_2.18_A": {"pairs_per_nm2": 18.2, "mean_A": 1.81}}, "Si-Ti": {"shortest_A": 2.69, "within_3.25_A": {"pairs_per_nm2": 15.9, "mean_A": 2.83}}}, "a_layer_of_the_wire": "It has 3 planes, over which its values are means. The outermost plane is 1.34 Å from the partner's first layer.", "parted_face": "The faces keep the interface's own arrangement or number of atoms, so they aren't both perfect.", "work_of_adhesion_against_a_perfect_face_J_m2": 2.2, "work_of_parting_one_layer_within_the_wire_J_m2": 2.13, "found_by": "learned potentials' searches over translations and the number of the wire's formula units, with the lowest forms relaxed in r²SCAN. The orientation and termination were chosen, and the interface was kept sharp."}, "doubts": ["Some of these results are doubtful; see the notes after them."], "in_the_perfect_crystal": [{"form": "interstitial", "r²SCAN": {"nearest_site_of_the_clean_cell_A": 1.33, "guest_to_neighbours_A": {"Si": [1.78, 1.85, 1.86], "Ni": [1.91]}, "guest_Voronoi_volume_A3": 10.0, "largest_move_of_the_host_A": 0.53, "guest_Bader_charge_e": -2.5}}], "at_the_interface": [{"form": "interstitial, 0.5 Å from the plane", "such_places_per_nm2": 1.14, "r²SCAN": {"nearest_site_of_the_clean_cell_A": 1.19, "guest_to_neighbours_A": {"N": [1.29]}, "guest_Voronoi_volume_A3": 10.5, "largest_move_of_the_host_A": 0.57, "guest_Bader_charge_e": -0.12, "segregation_energy_eV": -2.33}}, {"form": "interstitial, 2.0 Å from the plane", "such_places_per_nm2": 1.14, "r²SCAN": {"nearest_site_of_the_clean_cell_A": 1.82, "guest_to_neighbours_A": {"Si": [1.83, 1.95, 2.01], "Ni": [2.01, 2.06]}, "guest_Voronoi_volume_A3": 10.2, "largest_move_of_the_host_A": 0.52, "guest_Bader_charge_e": -2.3, "segregation_energy_eV": -1.98}}, {"form": "interstitial, 1.6 Å from the plane", "such_places_per_nm2": 1.14, "r²SCAN": {"nearest_site_of_the_clean_cell_A": 1.14, "guest_to_neighbours_A": {"Si": [1.86, 1.92, 1.99], "Ni": [1.92, 1.95]}, "guest_Voronoi_volume_A3": 9.8, "largest_move_of_the_host_A": 0.85, "guest_Bader_charge_e": -2.14, "segregation_energy_eV": -1.63}}, {"form": "interstitial, 1.4 Å from the plane", "such_places_per_nm2": 1.14, "r²SCAN": {"nearest_site_of_the_clean_cell_A": 1.69, "guest_to_neighbours_A": {"Si": [1.82, 1.89, 1.91], "Ni": [2.06, 2.09]}, "guest_Voronoi_volume_A3": 8.9, "largest_move_of_the_host_A": 0.69, "guest_Bader_charge_e": -2.43, "segregation_energy_eV": -1.63}}, {"form": "interstitial, 0.6 Å from the plane", "such_places_per_nm2": 1.14, "r²SCAN": {"nearest_site_of_the_clean_cell_A": 1.25, "guest_to_neighbours_A": {"N": [1.36]}, "guest_Voronoi_volume_A3": 9.4, "largest_move_of_the_host_A": 0.76, "guest_Bader_charge_e": -0.46, "segregation_energy_eV": -1.61}}, {"form": "interstitial, 2.1 Å from the plane", "such_places_per_nm2": 1.14, "r²SCAN": {"nearest_site_of_the_clean_cell_A": 0.93, "guest_to_neighbours_A": {"Si": [1.87, 1.94, 2.05], "Ni": [1.97, 2.14]}, "guest_Voronoi_volume_A3": 10.3, "largest_move_of_the_host_A": 1.11, "guest_Bader_charge_e": -2.12, "segregation_energy_eV": -1.53}}], "lowest_form": {"segregation_energy_eV": {"r²SCAN": -2.33, "PBEsol": -2.46, "RPBE": -2.17}, "agreement": "The methods agree on the sign. In r²SCAN, PBEsol and RPBE the interface binds the guest. They span 0.29 eV, or 12% of the largest."}, "cohesion": {"method": "The cell is parted between its two materials by 13 Å of vacuum, with a dipole correction, and relaxed. The change in the work of separation is the guest's energy on the faces less that in its lowest form at the interface (Rice and Wang's measure), so a positive one strengthens it and a negative one embrittles it. This is ideal brittle parting, with no plasticity, and it matters only as far as the guest gathers there. r²SCAN relaxed 12 of the potential's forms on the faces. The two materials stay joined at the cell's second interface.", "lab_check": "This sort missed its lab check, of the sign of a guest's effect on adhesion. With the guest in the lowest form that counted on either face, r²SCAN (in some cases r²SCAN+rVV10) had the right sign in 12 of 13 cases where it lowers a measured adhesion, and in 6 of 11 where it raises one (3 of 11 before we found values on oxides' faces unsound, and stopped counting them). With the guest kept on the wire's face those were 9 of 13 and 9 of 11. Most of the measurements are loose, and a bare face can be far more reactive than a real one.", "doubts": ["Some of these results are doubtful; see the notes after them."], "with_the_guest_on_the_face_of_the_wire": {"form": "added, in the outermost plane of the face of NiSi2", "r²SCAN": {"guest_to_neighbours_A": {"Si": [1.82, 1.83, 1.85]}, "largest_move_of_the_host_A": 2.29, "guest_Bader_charge_e": -2.36, "change_in_work_function_eV": 0.01, "segregation_energy_eV": -2.34}}, "with_the_guest_on_the_face_of_the_other_material": {"form": "added, 0.3 Å beyond the outermost plane of the face of TiN", "r²SCAN": {"guest_to_neighbours_A": {"N": [1.38, 1.38, 1.38]}, "largest_move_of_the_host_A": 0.33, "guest_Bader_charge_e": 1.29, "change_in_work_function_eV": -0.91, "segregation_energy_eV": -3.34}, "change_in_work_of_separation_eV_per_guest": {"r²SCAN": -1.01, "PBEsol": -1.57, "RPBE": -0.87}}, "notes_on_the_results": {"doubts": ["The clean NiSi2 parts more easily within itself, so this isn't where the joint would break, and its own atoms may also gain by staying on the other face.", "So its faces are metastable, and the value of a guest that disturbs them is unsure by up to about 1.4 eV."]}}, "structure": {"about": "The lowest form at the interface, relaxed in r²SCAN, in Å, from the guest outwards. The interface is normal to z.", "cell": [[9.52, 3.298, 0.0], [-7.616, 6.596, 0.0], [-0.098, -0.269, 24.873]], "atoms": "C 0.00 0.00 0.00; N -0.29 0.16 1.25; Ni -0.65 0.76 -1.56; Si 1.36 -1.37 -0.02; N 2.45 -0.38 1.09; Si -2.75 0.08 -0.62; N 0.56 -2.53 1.14; Si -0.40 -1.39 -2.46; Ti 1.29 0.69 2.51; Ti -0.64 -1.52 2.51; Ti -1.61 1.26 2.32; Si -0.75 2.94 -0.66; N 1.75 2.34 1.13; Si 2.97 1.21 0.34; N -1.12 2.86 1.08; Si 1.36 1.75 -2.42; N -3.06 0.52 1.07; N -2.10 -2.19 1.29; Si -0.99 -3.14 0.33; Ni 1.66 -2.41 -1.89; Ni -2.50 -2.30 -1.55; N 1.00 -1.00 3.63; Si -2.39 1.98 -2.43; Ti 2.29 -2.13 2.40; Ni -0.49 -3.55 -1.71; Ni 3.46 0.88 -1.78; Si -0.51 0.82 -3.90; N 0.01 1.78 3.62; N -1.90 -0.42 3.59; Ti 0.30 3.41 2.42; Ti -3.49 -1.06 2.24; Si 3.44 -1.28 -2.48; Si 1.97 3.99 0.35; Ni 1.29 3.92 -1.79; N 2.87 1.18 3.68; Ti 4.18 0.01 2.42; N 4.35 1.68 1.30; Ti -0.28 0.13 4.85; N 3.48 -3.23 1.05; Si 3.42 -3.38 -0.72; Ni -4.38 1.07 -1.85; N -0.94 -3.19 3.65; Ti 0.40 -4.26 2.53; Si 1.50 -2.41 -4.11; Si -4.19 -1.23 -2.45; Ti 3.24 2.86 2.54; N -1.10 -4.77 1.16; Ni -0.47 -1.33 -4.84; N -2.84 2.31 3.53; Si -2.33 -2.43 -3.88; Ti -4.44 1.72 2.18; Si 3.36 0.84 -4.04; Si 5.29 -0.46 -0.64; Ni 1.41 1.89 -4.82; N 3.84 -1.60 3.61; Ti 2.57 -0.45 4.88; Ti 0.69 -2.64 4.87; N 1.99 -3.77 3.61; N 5.40 -0.92 1.10; Ti 1.61 2.34 4.91; Ni -2.34 1.97 -4.84; Ti -2.21 -2.11 4.84; N 1.92 3.96 3.68; Ti -1.21 2.86 4.87; Ti -3.16 0.64 4.80; Si 1.44 -0.26 -5.61; N -4.69 0.10 3.59; Si 1.41 4.11 -4.05; Si -4.27 0.90 -4.09; Si -2.35 -0.22 -5.60; Ni 5.27 -2.45 -1.79; Ni 3.39 -1.32 -4.92; Ti 5.10 -2.67 2.20; N -0.61 -1.55 6.02; N 1.32 0.65 6.09; Si -6.15 -0.20 -1.40; N -6.13 1.18 1.27; Si -0.46 3.08 -5.56; N -1.53 1.24 6.09; Ni -4.23 -1.32 -4.82; Si -0.48 -3.52 -5.60; N 5.72 0.63 3.61; Ti 3.54 -3.23 4.84; Ti 4.45 1.72 4.87; N 2.29 -2.16 6.11; N 0.33 3.42 6.14; Si 5.26 -2.42 -4.03; N -3.47 -0.98 6.07; Si -6.30 2.03 -2.55; Si -0.48 -1.32 -7.14; Ti 6.92 -0.49 2.40; Ti 5.40 -1.02 4.89; Ti 0.97 -1.13 7.25; N 4.15 0.07 6.14; Ti -1.77 -0.41 7.23; N 0.34 -4.31 6.09; N 3.21 2.85 6.13; Si 1.41 1.95 -7.12; Ti 0.13 1.74 7.39; Si 7.12 -1.29 -2.35; Si -4.26 3.07 -5.59; Si 5.27 -0.21 -5.60; N -4.38 1.74 6.12; Si -2.36 1.98 -7.14; Ti -5.97 1.19 4.87; N 6.67 -2.11 3.61; Ti -1.01 -3.13 7.26; Ti 2.89 1.13 7.39; Si 3.35 -1.31 -7.19; Ni 1.42 -0.24 -7.96; Ni -6.20 1.95 -4.89; Ti -2.77 2.25 7.42; Ni -2.36 -0.20 -7.95; Si -6.19 -0.27 -5.53; Si -4.26 -1.32 -7.13; N -0.17 0.05 8.42; N 5.11 -2.66 6.17; Ti 3.77 -1.58 7.45; Ni -0.47 3.11 -7.91; Ti 1.89 -3.84 7.39; Ti 1.88 3.97 7.38; Ni -0.49 -3.50 -7.95; Ni 7.15 -1.30 -4.82; Ti -4.67 0.12 7.36; Si -0.47 0.91 -8.69; N 0.57 -2.74 8.43; N -2.21 -1.97 8.42; N 2.43 -0.53 8.58; N -1.15 2.85 8.48; N -3.01 0.56 8.55; N 1.73 2.31 8.65; Si 1.44 -2.43 -8.70; N 6.95 -0.45 6.11; Si 3.33 0.89 -8.68; Si -2.39 -2.40 -8.71; Ti 5.70 0.73 7.38; Ni -4.27 3.07 -7.93; Ni 5.25 -0.20 -7.95; Si -6.20 1.99 -7.17; Si -4.30 0.86 -8.66; Si 1.45 4.18 -8.66; Ti 8.29 -1.54 4.88; N 3.49 -3.30 8.48; Si 1.04 -0.29 9.72; N -1.23 -4.69 8.59; Ni -6.19 -0.24 -7.84; Si -2.52 -0.74 9.72; N 5.37 -0.92 8.49; N -5.11 -1.46 8.64; Si 7.14 -1.29 -7.13; Ti 6.71 -2.03 7.45; Si 1.42 -0.22 -10.27; Si -0.32 -3.62 9.73; Si 5.24 -2.40 -8.69; Si 3.21 2.85 9.52; Si -2.37 -0.20 -10.27; Si -0.75 2.82 10.16; N -6.03 1.09 8.64; Si -0.46 3.12 -10.24; Si -0.49 -3.49 -10.27; Ni 1.30 1.82 10.70; Ni -0.59 -1.55 10.92; Ni -0.45 0.94 -11.01; Ni 1.43 -2.45 -11.02; Ni -2.58 1.72 10.96; Si 5.21 -0.57 10.16; Si -4.34 2.97 10.16; Ni 3.30 0.94 -10.98; Ni 3.23 -1.46 10.94; Si -0.64 0.65 11.46; Si 5.22 -0.18 -10.27; Si -4.28 3.07 -10.25; Ni -2.42 -2.38 -11.04; Ni -4.46 -1.59 10.70; Ni -4.32 0.85 -10.96; Si -0.48 -1.29 -11.75; Ni 1.47 4.20 -10.96; Si 1.33 -2.62 11.46; Si -6.20 -0.21 -10.18; Si 3.15 0.70 11.54; Si -2.48 -2.68 11.45; Si -2.42 1.95 -11.72; Si 1.42 2.04 -11.87; Si 3.29 -1.25 -11.73; Si 1.39 3.97 11.55; Si -4.41 0.56 11.54; Ni 5.23 -2.39 -11.03; Ni -6.24 1.71 10.70; Si -4.33 -1.31 -11.87; Si 5.12 -2.65 11.51; Ni 7.09 -1.61 10.94; Si -6.17 1.97 -11.87; Si 7.19 -1.29 -11.73"}, "notes_on_the_results": {"doubts": ["The clean interface is only metastable. "]}, "run_times": ["relaxations with the learned potential PET-MAD, which propose the guest's sites, 4 runs (96 to 192 atoms): 238 to 881 s each on 16 vCPUs (AMD EPYC).", "r²SCAN relaxation, 16 runs (96 to 193 atoms): 94 to 938 s each on 8 vCPUs (AMD EPYC, Intel Xeon).", "r²SCAN single point, with a search for lower electronic states, in the DFT code, 2 runs (96 to 97 atoms): 442 to 443 s each on 8 vCPUs (AMD EPYC).", "PBEsol stresses of the perfect crystal, for its lattice, in the DFT code (3 atoms): 6 s on 16 vCPUs (AMD EPYC).", "PBEsol single point, with a search for lower electronic states, in the DFT code, 2 runs (96 to 97 atoms): 231 to 305 s each on 8 vCPUs (AMD EPYC).", "RPBE stresses of the perfect crystal, for its lattice, in the DFT code (3 atoms): 6 s on 16 vCPUs (AMD EPYC).", "RPBE single point, with a search for lower electronic states, in the DFT code, 2 runs (96 to 97 atoms): 277 to 340 s each on 8 vCPUs (AMD EPYC).", "r²SCAN single point, with a search for lower electronic states, in the DFT code, 2 runs (192 atoms): 939 to 1,168 s each on 16 vCPUs (AMD EPYC).", "r²SCAN single point, with a search for lower electronic states, in the DFT code, 8 runs (193 atoms): 49 to 106 s each on one H200.", "PBEsol single point, with a search for lower electronic states, in the DFT code, 3 runs (193 atoms): 31 to 38 s each on one H200.", "PBEsol single point, with a search for lower electronic states, in the DFT code, 2 runs (192 atoms): 480 to 879 s each on 16 vCPUs (AMD EPYC, Intel Xeon).", "RPBE single point, with a search for lower electronic states, in the DFT code, 3 runs (193 atoms): 31 to 39 s each on one H200.", "RPBE single point, with a search for lower electronic states, in the DFT code, 2 runs (192 atoms): 628 to 935 s each on 16 vCPUs (AMD EPYC).", "r²SCAN relaxation, 5 runs (192 to 193 atoms): 388 to 505 s each on 16 vCPUs (AMD EPYC).", "r²SCAN relaxation, 13 runs (192 to 193 atoms): 16 to 23 s each on one H200.", "r²SCAN relaxation, 4 runs (192 to 193 atoms): 19 to 26 s each on one H100.", "r²SCAN single point, with a search for lower electronic states, in the DFT code (193 atoms): 77 s on one H100.", "PBEsol single point, with a search for lower electronic states, in the DFT code (193 atoms): 38 s on one H100.", "RPBE single point, with a search for lower electronic states, in the DFT code (193 atoms): 38 s on one H100."]}